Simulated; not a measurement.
{"series": "recombinative desorption, as the cover of the other sites changes (reaction: H* + H* → H₂(g); crystal: Si; face: (001)-2×1; at neighbouring atoms of two dimers in one row (Si–H and C–H))", "what_changes": "the cover of the other sites", "about": "These values are gathered from the members' own records, and the series may have further members that aren't given here. A pair of members is compared in the methods that have both. The methods disagree on it if two put it in opposite orders, each by more than any stated margin, and it's otherwise too close to tell if one is within that margin. Signs are counted likewise. A percentage is null where the mean size is within the margin. Agreement between methods doesn't show that they're right.", "quantities": [{"quantity": "the barrier from the lowest earlier minimum on the surface to the saddle, in eV", "methods_and_checks": [{"for": ["H"], "about": "Plane-wave PAW DFT on slabs in the DFT code, with no zero-point terms. A learned potential proposed the structures, r²SCAN+rVV10 converged them, and any other method is a single point on those. This sort of step missed our check against measurements. Against 6 measured barriers to the desorption of H₂ from Si, Ge and diamond, and of HCl and HBr from Ge, with zero-point terms added and the lowest of our mechanisms for each, r²SCAN+rVV10 was off by 0.33 eV on average (15% of their mean size), and too high in 4. On the same structures the error was 0.34 eV (15%) in HSE06-D3(BJ), 0.43 eV (19%) in rev-vdW-DF2, 0.49 eV (21%) in RPBE. Of 8 differences over 0.3 eV between those cases, r²SCAN+rVV10 had the right sign in 8, and was off by 0.63 eV (39%) on average. Most of the references rest on desorption peaks with an assumed prefactor, and are uncertain by about 15%. The largest misses, on diamond, are each for one mechanism. RPBE has no dispersion term, so can put a state that dispersion binds, as it does a large adsorbed molecule, far too high. The methods' agreement is therefore also counted without it. A value “on a cluster” is a hybrid's on the slab, corrected to the named method on a cluster that is cut from it, and so isn't independent of that hybrid's."}, {"for": ["none"], "about": "Plane-wave PAW DFT on slabs in the DFT code, with no zero-point terms. A learned potential proposed the structures, r²SCAN+rVV10 converged them, and any other method is a single point on those. This sort of step missed our check against measurements. Against 6 measured barriers to the desorption of H₂ from Si, Ge and diamond, and of HCl and HBr from Ge, with zero-point terms added and the lowest of our mechanisms for each, r²SCAN+rVV10 was off by 0.33 eV on average (15% of their mean size), and too high in 4. On the same structures the error was 0.34 eV (15%) in HSE06-D3(BJ), 0.43 eV (19%) in rev-vdW-DF2, 0.49 eV (21%) in RPBE. Of 8 differences over 0.3 eV between those cases, r²SCAN+rVV10 had the right sign in 8, and was off by 0.63 eV (39%) on average. Most of the references rest on desorption peaks with an assumed prefactor, and are uncertain by about 15%. The largest misses, on diamond, are each for one mechanism. RPBE has no dispersion term, so can put a state that dispersion binds, as it does a large adsorbed molecule, far too high. The methods' agreement is therefore also counted without it."}], "members": [{"member": "H", "r²SCAN+rVV10": 3.15, "CCSD(T) on a cluster": 3.36, "HSE06-D3(BJ)": 3.22, "rev-vdW-DF2": 2.9, "RPBE": 2.98, "ωB97M-V on a cluster": 3.64}, {"member": "none", "note": "Its own record lists a doubt.", "r²SCAN+rVV10": 2.88, "HSE06-D3(BJ)": 2.86, "rev-vdW-DF2": 2.47, "RPBE": 2.52}], "agreement": {"margin": 0.03, "all methods but CCSD(T) on a cluster and RPBE and ωB97M-V on a cluster": {"on_each_member's_sign": {"agree": 2, "disagree": 0}, "on_each_pair's_order": {"agree": 1, "disagree": 0}}, "all methods": {"on_each_member's_sign": {"agree": 2, "disagree": 0}, "on_each_pair's_order": {"agree": 1, "disagree": 0}}, "HSE06-D3(BJ) against r²SCAN+rVV10": {"on_each_member's_sign": {"agree": 2, "disagree": 0}, "on_each_pair's_order": {"agree": 1, "disagree": 0}, "mean_difference": 0.025, "mean_absolute_difference_as_percent_of_the_mean_size": 1.5, "mean_absolute_difference_in_changes_between_members_as_percent_of_their_mean_size": 33.3}, "rev-vdW-DF2 against r²SCAN+rVV10": {"on_each_member's_sign": {"agree": 2, "disagree": 0}, "on_each_pair's_order": {"agree": 1, "disagree": 0}, "mean_difference": -0.33, "mean_absolute_difference_as_percent_of_the_mean_size": 10.9, "mean_absolute_difference_in_changes_between_members_as_percent_of_their_mean_size": 59.3}, "RPBE against r²SCAN+rVV10": {"on_each_member's_sign": {"agree": 2, "disagree": 0}, "on_each_pair's_order": {"agree": 1, "disagree": 0}, "mean_difference": -0.265, "mean_absolute_difference_as_percent_of_the_mean_size": 8.8, "mean_absolute_difference_in_changes_between_members_as_percent_of_their_mean_size": 70.4}}}, {"quantity": "the largest rise on the whole way from the reactants to the products, any desorption included, in eV", "methods_and_checks": [{"for": ["H"], "about": "Plane-wave PAW DFT on slabs in the DFT code, with no zero-point terms. A learned potential proposed the structures, r²SCAN+rVV10 converged them, and any other method is a single point on those. This sort of step missed our check against measurements. Against 6 measured barriers to the desorption of H₂ from Si, Ge and diamond, and of HCl and HBr from Ge, with zero-point terms added and the lowest of our mechanisms for each, r²SCAN+rVV10 was off by 0.33 eV on average (15% of their mean size), and too high in 4. On the same structures the error was 0.34 eV (15%) in HSE06-D3(BJ), 0.43 eV (19%) in rev-vdW-DF2, 0.49 eV (21%) in RPBE. Of 8 differences over 0.3 eV between those cases, r²SCAN+rVV10 had the right sign in 8, and was off by 0.63 eV (39%) on average. Most of the references rest on desorption peaks with an assumed prefactor, and are uncertain by about 15%. The largest misses, on diamond, are each for one mechanism. RPBE has no dispersion term, so can put a state that dispersion binds, as it does a large adsorbed molecule, far too high. The methods' agreement is therefore also counted without it. A value “on a cluster” is a hybrid's on the slab, corrected to the named method on a cluster that is cut from it, and so isn't independent of that hybrid's."}, {"for": ["none"], "about": "Plane-wave PAW DFT on slabs in the DFT code, with no zero-point terms. A learned potential proposed the structures, r²SCAN+rVV10 converged them, and any other method is a single point on those. This sort of step missed our check against measurements. Against 6 measured barriers to the desorption of H₂ from Si, Ge and diamond, and of HCl and HBr from Ge, with zero-point terms added and the lowest of our mechanisms for each, r²SCAN+rVV10 was off by 0.33 eV on average (15% of their mean size), and too high in 4. On the same structures the error was 0.34 eV (15%) in HSE06-D3(BJ), 0.43 eV (19%) in rev-vdW-DF2, 0.49 eV (21%) in RPBE. Of 8 differences over 0.3 eV between those cases, r²SCAN+rVV10 had the right sign in 8, and was off by 0.63 eV (39%) on average. Most of the references rest on desorption peaks with an assumed prefactor, and are uncertain by about 15%. The largest misses, on diamond, are each for one mechanism. RPBE has no dispersion term, so can put a state that dispersion binds, as it does a large adsorbed molecule, far too high. The methods' agreement is therefore also counted without it."}], "members": [{"member": "H", "r²SCAN+rVV10": 3.15, "CCSD(T) on a cluster": 3.36, "HSE06-D3(BJ)": 3.22, "rev-vdW-DF2": 2.9, "RPBE": 2.98, "ωB97M-V on a cluster": 3.64}, {"member": "none", "note": "Its own record lists a doubt.", "r²SCAN+rVV10": 2.88, "HSE06-D3(BJ)": 2.86, "rev-vdW-DF2": 2.47, "RPBE": 2.52}], "agreement": {"margin": 0.03, "all methods but CCSD(T) on a cluster and RPBE and ωB97M-V on a cluster": {"on_each_member's_sign": {"agree": 2, "disagree": 0}, "on_each_pair's_order": {"agree": 1, "disagree": 0}}, "all methods": {"on_each_member's_sign": {"agree": 2, "disagree": 0}, "on_each_pair's_order": {"agree": 1, "disagree": 0}}, "HSE06-D3(BJ) against r²SCAN+rVV10": {"on_each_member's_sign": {"agree": 2, "disagree": 0}, "on_each_pair's_order": {"agree": 1, "disagree": 0}, "mean_difference": 0.025, "mean_absolute_difference_as_percent_of_the_mean_size": 1.5, "mean_absolute_difference_in_changes_between_members_as_percent_of_their_mean_size": 33.3}, "rev-vdW-DF2 against r²SCAN+rVV10": {"on_each_member's_sign": {"agree": 2, "disagree": 0}, "on_each_pair's_order": {"agree": 1, "disagree": 0}, "mean_difference": -0.33, "mean_absolute_difference_as_percent_of_the_mean_size": 10.9, "mean_absolute_difference_in_changes_between_members_as_percent_of_their_mean_size": 59.3}, "RPBE against r²SCAN+rVV10": {"on_each_member's_sign": {"agree": 2, "disagree": 0}, "on_each_pair's_order": {"agree": 1, "disagree": 0}, "mean_difference": -0.265, "mean_absolute_difference_as_percent_of_the_mean_size": 8.8, "mean_absolute_difference_in_changes_between_members_as_percent_of_their_mean_size": 70.4}}}, {"quantity": "the reaction energy, in eV", "methods_and_checks": [{"for": ["H"], "about": "Plane-wave PAW DFT on slabs in the DFT code, with no zero-point terms. A learned potential proposed the structures, r²SCAN+rVV10 converged them, and any other method is a single point on those. This sort of step missed our check against measurements. Against 6 measured barriers to the desorption of H₂ from Si, Ge and diamond, and of HCl and HBr from Ge, with zero-point terms added and the lowest of our mechanisms for each, r²SCAN+rVV10 was off by 0.33 eV on average (15% of their mean size), and too high in 4. On the same structures the error was 0.34 eV (15%) in HSE06-D3(BJ), 0.43 eV (19%) in rev-vdW-DF2, 0.49 eV (21%) in RPBE. Of 8 differences over 0.3 eV between those cases, r²SCAN+rVV10 had the right sign in 8, and was off by 0.63 eV (39%) on average. Most of the references rest on desorption peaks with an assumed prefactor, and are uncertain by about 15%. The largest misses, on diamond, are each for one mechanism. RPBE has no dispersion term, so can put a state that dispersion binds, as it does a large adsorbed molecule, far too high. The methods' agreement is therefore also counted without it. A value “on a cluster” is a hybrid's on the slab, corrected to the named method on a cluster that is cut from it, and so isn't independent of that hybrid's."}, {"for": ["none"], "about": "Plane-wave PAW DFT on slabs in the DFT code, with no zero-point terms. A learned potential proposed the structures, r²SCAN+rVV10 converged them, and any other method is a single point on those. This sort of step missed our check against measurements. Against 6 measured barriers to the desorption of H₂ from Si, Ge and diamond, and of HCl and HBr from Ge, with zero-point terms added and the lowest of our mechanisms for each, r²SCAN+rVV10 was off by 0.33 eV on average (15% of their mean size), and too high in 4. On the same structures the error was 0.34 eV (15%) in HSE06-D3(BJ), 0.43 eV (19%) in rev-vdW-DF2, 0.49 eV (21%) in RPBE. Of 8 differences over 0.3 eV between those cases, r²SCAN+rVV10 had the right sign in 8, and was off by 0.63 eV (39%) on average. Most of the references rest on desorption peaks with an assumed prefactor, and are uncertain by about 15%. The largest misses, on diamond, are each for one mechanism. RPBE has no dispersion term, so can put a state that dispersion binds, as it does a large adsorbed molecule, far too high. The methods' agreement is therefore also counted without it."}], "members": [{"member": "H", "r²SCAN+rVV10": 2.74, "HSE06-D3(BJ)": 2.89, "rev-vdW-DF2": 2.61, "RPBE": 2.49}, {"member": "none", "note": "Its own record lists a doubt.", "r²SCAN+rVV10": 2.01, "HSE06-D3(BJ)": 2.01, "rev-vdW-DF2": 1.62, "RPBE": 1.53}], "agreement": {"margin": 0.03, "all methods but RPBE": {"on_each_member's_sign": {"agree": 2, "disagree": 0}, "on_each_pair's_order": {"agree": 1, "disagree": 0}}, "all methods": {"on_each_member's_sign": {"agree": 2, "disagree": 0}, "on_each_pair's_order": {"agree": 1, "disagree": 0}}, "HSE06-D3(BJ) against r²SCAN+rVV10": {"on_each_member's_sign": {"agree": 2, "disagree": 0}, "on_each_pair's_order": {"agree": 1, "disagree": 0}, "mean_difference": 0.075, "mean_absolute_difference_as_percent_of_the_mean_size": 3.2, "mean_absolute_difference_in_changes_between_members_as_percent_of_their_mean_size": 20.5}, "rev-vdW-DF2 against r²SCAN+rVV10": {"on_each_member's_sign": {"agree": 2, "disagree": 0}, "on_each_pair's_order": {"agree": 1, "disagree": 0}, "mean_difference": -0.26, "mean_absolute_difference_as_percent_of_the_mean_size": 10.9, "mean_absolute_difference_in_changes_between_members_as_percent_of_their_mean_size": 35.6}, "RPBE against r²SCAN+rVV10": {"on_each_member's_sign": {"agree": 2, "disagree": 0}, "on_each_pair's_order": {"agree": 1, "disagree": 0}, "mean_difference": -0.365, "mean_absolute_difference_as_percent_of_the_mean_size": 15.4, "mean_absolute_difference_in_changes_between_members_as_percent_of_their_mean_size": 31.5}}}]}